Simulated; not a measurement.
{"formula": "YB3O6", "space_group": "Ibam", "property": "electronic permittivity and Born charges", "method": {"name": "HSE06 perturbation theory, with the ions held, on the structure from r²SCAN", "program": "dft", "known_error": "In our tests of HSE06 on 19 crystals without moments, the electronic permittivity was typically 2% from the measured one, and at worst 35% too low."}, "notes": ["The indices and the reflectance, at normal incidence, hold well below the gap and above the vibrations, and the polarisability is by Clausius and Mossotti's relation. A single permittivity is a mean over directions, and the single index and the reflectance follow from the mean electronic permittivity. The principal indices are listed lowest first, and the birefringence is their spread.", "Tensors have x along a and y in the plane of a and b, and a Born tensor is that of the atom at its site's listed position, with a row for each direction of the field. An element's sites are numbered in the structure's order.", "The structure's stability wasn't tested in HSE06.", "The remaining notes are on the crystal's structure and ground state.", "The gap in r²SCAN is typically 20 to 30% too narrow, by our tests."], "values": {"electronic_permittivity": 2.97, "refractive_index": 1.72, "principal_refractive_indices": [1.697, 1.731, 1.741], "birefringence": 0.044, "reflectance_below_the_gap": 0.071, "electronic_polarisability_Å3_per_formula_unit": 9.27, "electronic_permittivity_tensor": [[2.88, 0, 0], [0, 3.0, 0], [0, 0, 3.03]], "born_charges_e": [{"site": "Y", "mean": 3.84, "tensor": [[3.99, 0, 0], [0, 3.47, 0], [0, 0, 4.05]]}, {"site": "B1", "mean": 2.64, "tensor": [[2.74, 0, 0], [0, 2.52, 0], [0, 0, 2.66]]}, {"site": "B2", "mean": 2.32, "tensor": [[1.19, 0.55, 0], [0.54, 3.04, 0], [0, 0, 2.73]]}, {"site": "O1", "mean": -1.88, "tensor": [[-1.25, -0.42, 0], [-0.42, -2.56, 0], [0, 0, -1.85]]}, {"site": "O2", "mean": -1.84, "tensor": [[-1.66, 0.08, 0.07], [0, -1.74, -0.77], [0.03, -0.81, -2.11]]}]}, "structure": {"cell": {"a": 6.063, "b": 8.327, "c": 7.759}, "sites": [["Y", "4a", 0, 0, 0.25], ["B", "4b", 0.5, 0, 0.25], ["B", "8j", 0.1199, 0.3142, 0], ["O", "8j", 0.0664, 0.1588, 0], ["O", "16k", 0.1529, 0.3997, 0.1519]], "relaxed_in": "r²SCAN", "starting_structure": "a calculated one from the Alexandria database"}, "ground_state": {"method": "r²SCAN", "program": "dft", "energy_above_hull_meV_per_atom": 0, "magnetic_order": "none"}, "run_times": {"this_property": ["HSE06 single point (20 atoms, 16 k-points): 6 s on 16 vCPUs (AMD EPYC).", "HSE06 DFPT permittivity and Born charges with their ground state (20 atoms, 16 k-points, further k-points of its own for the field's response): 34 s on 16 vCPUs (AMD EPYC).", "Together these used 11 vCPU-minutes."]}}